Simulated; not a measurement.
{"formula": "NaCaFeAmO6", "space_group": "F-43m", "property": "refractive index and optical absorption", "method": {"name": "r²SCAN+U by independent particles, moved to HSE06's gap, without excitons, local fields, phonons or spin–orbit coupling", "program": "dft", "known_error": "In our test on PbTe, whose gap spin–orbit coupling nearly closes, this method falsely made it a solar cell of 28% efficiency."}, "notes": ["Spin–orbit coupling, which is left out, splits a partly filled f shell, and may change the gap and this spectrum markedly.", "HSE06 can hold up moments and open a false gap in a compound that is really a metal, as many with one d electron or a mixed valence are.", "The onsets share the error of HSE06's gap. We have no test on such magnets, and in our tests on four magnetic dioxides of actinides HSE06 missed the measured gap by 0.3 eV on average.", "The remaining notes are on the crystal's structure and ground state.", "Nearly all the compounds of Am from which the hull is built are copies of like elements' compounds, so a missing competing phase is likelier than usual.", "A partly filled 5f shell has several states in r²SCAN, and a calculation can end in one that is up to 0.1 eV per atom above the lowest, with another gap and another ranking of the magnetic orders. In our tests against measurement, r²SCAN bound trivalent americium too weakly, by about 0.8 eV for each Am atom, and tetravalent by 0.4. So it can make americium divalent where it really isn't.", "The ground state's moments on americium are the spins alone, without the orbital moments that spin–orbit coupling brings. In trivalent americium, the usual kind, the orbital moment cancels the spin, so americium may really have no moment.", "r²SCAN puts the filled 5f levels of americium too high and the empty ones too low, so the real gap may be much wider than r²SCAN's, as it was by 1.5 to 2 eV in our tests of three dioxides.", "The ground state's two gaps alone don't show whether spin–orbit coupling has inverted the bands.", "With spin–orbit coupling a gap in r²SCAN+U is usually too narrow, unless the bands are inverted, so it needn't be nearer the real one than the gap without.", "r²SCAN+U can choose the wrong magnetic order, or give one to a crystal that really has none."], "caution": "Some of these results are doubtful; see the notes after them.", "structure": {"cell": {"a": 8}, "sites": [["Na", "4a", 0, 0, 0], ["Ca", "4b", 0.5, 0.5, 0.5], ["Fe", "4c", 0.25, 0.25, 0.25], ["Am", "4d", 0.75, 0.75, 0.75], ["O", "24g", 0.0061, 0.25, 0.25]], "relaxed_in": "r²SCAN+U (U = 2.5 eV on Fe)", "starting_structure": "a guess, made by putting other elements into another crystal's structure, with its cell estimated from like compounds, by learned potentials and a fit to DFT's volumes"}, "values": {"refractive_index_at_long_wavelengths": 2.55, "electronic_permittivity": 6.49, "refractive_index_at_589_nm": 2.24, "abbe_number": null, "onset_of_direct_absorption_at_1_per_μm_eV": 1.87, "onset_above_band_gap_eV": 0.24, "onset_of_direct_absorption_at_10_per_μm_eV": 1.92, "direct_absorption_at_589_nm_per_μm": 9.8, "efficiency_of_an_ideal_solar_cell_0.5_μm_thick_by_direct_absorption_percent": 20.7}, "ground_state": {"method": "r²SCAN+U", "program": "dft", "energy_above_hull_meV_per_atom": 136, "magnetic_order": "ferromagnetic"}, "notes_on_the_results": {"notes": ["Spin–orbit coupling takes much of r²SCAN+U's gap, so this spectrum, which lacks it, may be far from the real one.", "Every transition is moved up by 1.34 eV, which makes the least direct gap 1.87 eV, as in HSE06. The band gap in HSE06 is 1.63 eV, and without phonons nothing is absorbed between the two.", "The transition across r²SCAN+U's least direct gap, at W, is weak: its Kane energy 2|p|²/m is 0.04 eV, as a mean over polarisations. The first transition at that point whose mean Kane energy is 1 eV or more lies 1.79 eV higher. But absorption is strong just above that gap, so the transition across the least direct gap doesn't describe the edge.", "The polarisations' onsets lie close together: their spread, from where one reaches 1 per μm to where all do, is 0.01 eV.", "Up to 9 eV, the mean ε₂, smoothed by 0.1 eV, has peaks of 4.0 at 2.0 eV, 7.4 at 4.0 eV and 6.2 at 5.4 eV.", "Light of 589 nm lies above the direct gap, so the index there is the real part of a complex one, which we haven't tested and which can change fast with the wavelength. The mean index doesn't rise from 656 nm to 486, where it is 3.52 and 2.96, so it has no Abbe number.", "Sunlight (AM1.5G) offers 24.5 mA/cm² above the band gap of 1.63 eV, of which a film 500 nm thick on a mirror, with no reflection at its front, absorbs 17.0 by direct transitions. With only the radiative loss of a perfect absorber with that gap, a film's efficiency would be 20.7%. That is as uncertain as the absorption near the edge.", "The shift exceeds the gap that it corrects, so the strength of the absorption near the edge is uncertain. Where that absorption is strong, the index is uncertain too, even at long wavelengths. In a magnet one shift for all transitions is crude, and those within an ion's own shell, which colour many such crystals, are missing. Its magnetic order, with its orbitals, has less symmetry than the given structure, and so adds to any difference between polarisations. Domains, or warmth, would average that part out. With Am, spin–orbit coupling could lower the edge by anything from almost nothing to about 1.2 eV, and no value from this spectrum is corrected for that. If p, d or f levels of Am form a band edge, spin–orbit coupling mixes them, which can brighten a weak or forbidden transition, though not one that parity forbids. r²SCAN+U misplaces the f levels of Am, so the transitions from or to them are unreliable.", "The order of its spins splits polarisations that the given structure makes alike, so the spread of the onsets is unsure, and the birefringence may owe something to that order.", "The remaining notes are on the crystal's structure and ground state.", "A distortion to a lower symmetry strains the crystal by up to 0.7% and shifts atoms by up to 0.04 Å, which is averaged out in the structure that is given."]}, "run_times": {"this_property": ["HSE06 single point with band energies, 2 runs (10 atoms, 75 k-points, bands at 5 k-points, spin-polarised): 1.8 to 2.0 min each on 16 vCPUs (AMD EPYC).", "PBEsol+U single point, 2 runs (10 atoms, 3×3×3 k-mesh, spin-polarised): 6 to 9 s each on 4 vCPUs (AMD EPYC).", "PBEsol+U search for the lowest filling of the orbitals (10 atoms, 3×3×3 k-mesh, spin-polarised, light settings): 2.1 min on 4 vCPUs (AMD EPYC).", "r²SCAN+U single point with independent-particle optics, 2 runs (10 atoms, 7×7×7 k-mesh, spin-polarised): 74 s (1 k-point for the optics, 36 empty bands) and 7.1 min (51 empty bands, k·p interpolation between the k-points) on 4 vCPUs (AMD EPYC).", "Together these used 1.7 vCPU-hours."]}}